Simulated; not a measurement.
{"formula": "CaAu2GaSn", "space_group": "P4/nmm", "property": "plasma frequency and Fermi velocity", "method": {"name": "r²SCAN", "program": "The DFT code and BoltzTraP2 26.3.1", "known_error": "In our tests on 28 metals, its plasma frequencies missed the measured ones by 13% in the median and were mostly too high, most of all in the magnets Fe and FeSn, at 1.7 and 2.6 times the measured."}, "notes": ["BoltzTraP2 interpolated the bands from 594 irreducible k-points. The sums over the Fermi surface are at 300 K, without spin–orbit coupling. The plasma frequency is Drude's, unscreened. All electrons are taken to have one mean free path λ, which isn't calculated. Correlations that make electrons heavier are left out."], "values": {"plasma_frequency_eV": 5.5, "rms_fermi_velocity_1e5_m_per_s": 7.75, "resistivity_times_mean_free_path_1e-16_ohm_m2": 13.5, "lowest_plasma_frequency_eV": 3.68, "highest_plasma_frequency_eV": 6.22, "resistivity_times_mean_free_path_along_best_axis_1e-16_ohm_m2": 10.5, "resistivity_times_mean_free_path_along_worst_axis_1e-16_ohm_m2": 31.8}, "structure": {"origin_choice": 2, "cell": {"a": 4.503, "c": 10.949}, "sites": [["Ca", "2c", 0.25, 0.25, 0.231], ["Au", "2a", 0.75, 0.25, 0], ["Au", "2c", 0.25, 0.25, 0.658], ["Ga", "2c", 0.25, 0.25, 0.8833], ["Sn", "2b", 0.75, 0.25, 0.5]], "relaxed_in": "r²SCAN", "starting_structure": "a calculated one from the Open Quantum Materials Database"}, "ground_state": {"method": "r²SCAN", "program": "dft", "energy_above_hull_meV_per_atom": 24, "magnetic_order": "none"}, "notes_on_the_results": {"notes": ["The plasma frequency is 6.22 eV in the ab plane and 3.68 along c, with a root mean square of 5.50. On their own k-mesh, these sums have 0.43 states per eV and atom at the Fermi level.", "The resistivity times λ is 10.5 × 10⁻¹⁶ Ω m² in the ab plane and 31.8 along c, with a harmonic mean of 13.5."]}, "run_times": {"this_property": ["r²SCAN single point with band energies (10 atoms, 196 k-points, bands at 42 k-points): 21 s on 4 vCPUs (AMD EPYC).", "r²SCAN single point with band energies, 6 runs (10 atoms, 196 k-points): from 11 s (bands at 105 k-points) to 26 s (bands at 320 k-points) on 16 vCPUs (AMD EPYC), summing to 1.9 min.", "BoltzTraP2, band interpolation and Boltzmann transport, 4 runs (10 atoms, 6 bands): from 9 s (42 irreducible k-points) to 12 s (105 irreducible k-points) on 4 vCPUs (Intel Xeon), summing to 43 s.", "Together these used 35 vCPU-minutes."]}}